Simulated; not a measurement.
{"formula": "La2FeSbO7", "space_group": "Imma", "property": "relaxed structure and formation energy", "method": {"name": "r²SCAN+U (U = 2.5 eV on Fe)", "program": "dft", "known_error": "On oxides and halides with a U in our tests, it missed measured formation enthalpies by 0.03 eV per atom and volumes by 1% on average. Its competing phases and elements may have used any of our builds. Put on one zero, their energies agreed within 0.13 meV per atom in nine of ten, but about one magnetic run in fifty ended in another state."}, "notes": ["A learned potential took the relaxation's first steps, and DFT finished it. No distortion of lower symmetry was looked for, except any that an order of spins or orbitals brings, so the crystal may be unstable against one.", "The values with spin–orbit coupling rest on a further run, with no atom moved and the spins started along c. All the others leave it out.", "The hull is built from a list of measured and predicted phases of these elements, in the same method. Most of those were relaxed by a learned potential and then loosely by DFT, which in a few left the potential's cell as it was.", "The energies of the metals with a U, and of O₂, F₂ and Cl₂, each have a shift that is fitted to measured formation enthalpies.", "A label such as La1 counts that element's sites, in the structure's order.", "Our list of phases has no other structure of this formula, so none was compared.", "In our tests on oxides, the gap in r²SCAN with a U missed measured ones by 0.5 eV on average, and was about as often too wide as too narrow.", "r²SCAN+U can choose the wrong magnetic order, or give one to a crystal that really has none."], "structure": {"cell": {"a": 7.45, "b": 7.532, "c": 10.566}, "sites": [["La", "4a", 0, 0, 0], ["La", "4c", 0.25, 0.25, 0.25], ["Fe", "4d", 0.25, 0.25, 0.75], ["Sb", "4b", 0, 0, 0.5], ["O", "4e", 0, 0.25, 0.1262], ["O", "4e", 0, 0.25, 0.4282], ["O", "4e", 0, 0.25, 0.8298], ["O", "16j", 0.1957, 0.0422, 0.6241]], "relaxed_in": "r²SCAN+U (U = 2.5 eV on Fe)", "before_relaxation": {"source": "a guess, made by putting other elements into another crystal's structure, and relaxing or resizing it with learned potentials", "space_group": "Imma", "cell": {"a": 7.441, "b": 7.528, "c": 10.565}, "sites": [["La", "4a", 0, 0, 0], ["La", "4c", 0.25, 0.25, 0.25], ["Fe", "4d", 0.25, 0.25, 0.75], ["Sb", "4b", 0, 0, 0.5], ["O", "4e", 0, 0.25, 0.126], ["O", "4e", 0, 0.25, 0.4279], ["O", "4e", 0, 0.25, 0.8298], ["O", "16j", 0.196, 0.0421, 0.624]]}}, "values": {"formation_energy_eV_per_atom": -2.738, "energy_above_hull_meV_per_atom": 18, "band_gap_eV": 2.5, "gap_is_direct": false, "least_direct_gap_eV": 2.69, "density_g_per_cm3": 6.36, "volume_Å3_per_atom": 13.47, "magnetic_order": "antiferromagnetic", "kind_of_order_is_decided_in_this_method": true, "net_moment_μB_per_formula_unit": 0.0, "formation_energy_with_spin_orbit_eV_per_atom": -2.735, "band_gap_with_spin_orbit_eV": 2.49, "dimensions_of_bonding": 3, "is_polar": false, "nearest_neighbours_Å": {"Sb–O": 1.99, "Fe–O": 2.04, "La–O": 2.28}, "neighbours": {"La1 and La2": "8 O (2 at 2.28 to 2.31 and 6 at 2.60 to 2.65 Å, the nearest two 180° apart)", "Fe": "6 O (2 at 2.04 and 4 at 2.09 Å) [FeO₆ octahedron, angles 83 to 97°]", "Sb": "6 O (4 at 1.99 and 2 at 2.03 Å) [SbO₆ octahedron, angles 84 to 96°]", "O1": "4 La (2 at 2.28 and 2 at 2.31 Å)", "O2": "2 Sb at 2.03 Å (136° apart) and 2 La at 2.65 Å", "O3": "2 Fe at 2.04 Å (131° apart) and 2 La at 2.60 Å", "O4": "1 Sb at 1.99 Å, 1 Fe at 2.09 Å (Sb–O–Fe 133°) and 2 La at 2.60 and 2.64 Å"}, "shortest_distances_of_other_pairs_Å": {"La–La": 3.73, "La–Sb": 3.73, "Fe–Fe": 3.73, "La–Fe": 3.74, "Fe–Sb": 3.74, "Sb–Sb": 3.77}, "lowest_mixture_of_other_formulas": [{"formula": "LaSbO4", "space_group": "P2_1/c", "share_of_atoms": 0.545, "formation_energy_eV_per_atom": -2.679, "structure_is_from": "the Materials Project"}, {"formula": "LaFeO3", "space_group": "Pnma", "share_of_atoms": 0.455, "formation_energy_eV_per_atom": -2.848, "structure_is_from": "the Materials Project"}], "energy_above_that_mixture_meV_per_atom": 18}, "notes_on_the_results": {"notes": ["Through its 8 O, La1 shares edges with 6 La, 4 Fe and 2 Sb. Through its 8 O, La2 shares edges with 6 La, 2 Fe and 4 Sb. Through its 6 O, Fe shares edges with 6 La, and corners with 2 Fe (Fe–O–Fe 131°) and 4 Sb. Through its 6 O, Sb shares edges with 6 La, and corners with 4 Fe and 2 Sb (Sb–O–Sb 136°).", "The formation energy is relative to double hcp La, Fe's fitted energy, rhombohedral Sb and O₂'s fitted energy.", "The relaxed crystal is itself among the listed phases, one built by analogy with a form of Sm₂FeSbO₇.", "Occupations of the d shells' natural orbitals, out of 1 for each spin, with U = 2.5 eV on Fe: Fe, majority 1.00 × 3, 0.99 × 2 and minority 0.29, 0.22, 0.09 × 2, 0.06.", "The band gap is indirect, from a point near k = (0.5, 0.44, 0.47) to Γ. The least direct gap lies at the zone-boundary point k = (0.5, 0.5, 0). Here k is in the reciprocal axes of the conventional cell."]}, "run_times": {"relaxation_and_ground_state": ["The learned potential PET-OMat, first guess at the structure, which DFT may not use (22 atoms): 13 s on 4 vCPUs (AMD EPYC).", "r²SCAN+U single point, 8 runs (22 atoms): from 11 s (3×3×3 k-mesh, light settings) to 30 s (4×4×4 k-mesh, spin-polarised, light settings) on 4 vCPUs (AMD EPYC), summing to 2.6 min.", "r²SCAN+U single point, 9 runs (spin-polarised): from 13 s (44 atoms, 24 k-points, light settings) to 37 s (88 atoms, 12 k-points, light settings) on 16 vCPUs (AMD EPYC), summing to 3.1 min.", "r²SCAN+U relaxation, 2 runs (22 atoms, 3×3×3 k-mesh, spin-polarised, 5 steps): 9 to 13 s each on 16 vCPUs (AMD EPYC).", "r²SCAN+U single point with band energies, 4 runs (22 atoms, spin-polarised): from 11 s (3×3×3 k-mesh, bands at 14 k-points) to 45 s (5×5×5 k-mesh, bands at 79 k-points) on 16 vCPUs (AMD EPYC), summing to 1.7 min.", "r²SCAN+U+SOC single point with band energies (22 atoms, 3×3×3 k-mesh, bands at 14 k-points): 81 s on 16 vCPUs (AMD EPYC).", "Together these used 1.9 vCPU-hours."]}}